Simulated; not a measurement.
{"formula": "K2Zn2Mo3O12", "space_group": "P2_1/c", "property": "effective masses", "method": {"name": "r²SCAN without spin–orbit coupling or phonons, as the bare bands' conductivity masses, averaged over each edge's carriers at 300 K", "program": "The DFT code and BoltzTraP2 26.3.1"}, "notes": ["A carrier's mass is the harmonic mean over directions.", "The distance to the next band is the least at one k-point, among the states within 0.1 eV of the edge.", "A density-of-states mass gives the effective density of states at 300 K, and can lie under the conductivity mass where a band isn't parabolic.", "Values are capped at 50 mₑ. A heavier mass is only rough, and the interpolation's noise can make it far too light.", "Coordinates of k are in the reciprocal axes of the conventional cell.", "The remaining notes are on the crystal's structure and ground state.", "In a wide-gap oxide of Ti, V, Nb, Ta, Mo or W, the gap in r²SCAN is typically 0 to 15% below the measured edge of absorption, by our tests."], "caution": "Some of these results are doubtful; see the notes after them.", "values": {"electron_mass_mₑ": 8.1, "electron_masses_by_direction_mₑ": {"at 2° from a": 2.9, "at 2° from the normal to the ab plane": 48, "along b": "over 50"}, "electron_density_of_states_mass_mₑ": 8.2, "effective_density_of_conduction_states_at_300_K_per_cm3": 5.9e+20, "conduction_bottom_at": "Γ", "distance_to_the_next_conduction_band_eV": 0.0, "hole_mass_mₑ": 45, "hole_masses_by_direction_mₑ": {"at 9° from the normal to the bc plane": 27, "at 9° from c": 49, "along b": "over 50"}, "hole_density_of_states_mass_mₑ": 19, "effective_density_of_valence_states_at_300_K_per_cm3": 2.2e+21, "valence_top_at": "near k = (0.21, 0.14, 0.11)", "distance_to_the_next_valence_band_eV": 0.0}, "structure": {"cell": {"a": 6.985, "b": 9.062, "c": 20.334, "beta": 108.45}, "sites": [["K", "4e", 0.1054, 0.1197, 0.2892], ["K", "4e", 0.2982, 0.524, 0.0982], ["Zn", "4e", 0.2288, 0.1377, 0.1364], ["Zn", "4e", 0.4368, 0.5968, 0.5624], ["Mo", "4e", 0.0848, 0.1639, 0.9653], ["Mo", "4e", 0.3006, 0.7203, 0.3985], ["Mo", "4e", 0.4445, 0.6819, 0.7255], ["O", "4e", 0.0371, 0.1939, 0.4062], ["O", "4e", 0.055, 0.6528, 0.355], ["O", "4e", 0.1367, 0.2438, 0.5459], ["O", "4e", 0.1413, 0.5489, 0.5601], ["O", "4e", 0.2819, 0.6798, 0.2324], ["O", "4e", 0.3012, 0.0661, 0.9596], ["O", "4e", 0.3199, 0.5085, 0.7155], ["O", "4e", 0.3275, 0.6093, 0.8637], ["O", "4e", 0.3335, 0.1871, 0.7006], ["O", "4e", 0.3389, 0.751, 0.4886], ["O", "4e", 0.4868, 0.2213, 0.8508], ["O", "4e", 0.4962, 0.6021, 0.3872]], "relaxed_in": "r²SCAN", "starting_structure": "a calculated one from the Materials Project"}, "ground_state": {"method": "r²SCAN", "program": "dft", "energy_above_hull_meV_per_atom": 0, "magnetic_order": "none"}, "notes_on_the_results": {"notes": ["Electrons, whose edge lies at Γ: 2.91 mₑ at 2° from a, 47.7 at 2° from the normal to the ab plane and 180 along b, with a harmonic mean of 8.11. Their density-of-states mass, with all bands and valleys, is 8.24 mₑ. At the edge's own wavevector, the next band lies 0.03 eV higher. Among the states within 0.1 eV of the edge, that vertical distance falls to zero.", "The valence band comes within 0.02 eV of its top at Γ too.", "Holes, whose edge lies at a point near k = (0.21, 0.14, 0.11): 26.6 mₑ at 9° from the normal to the bc plane, 48.8 at 9° from c and 120 along b, with a harmonic mean of 45.2. Their band comes within 0.02 eV of that edge at Γ, where the gap counts as direct. Their density-of-states mass, with all bands and valleys, is 19.5 mₑ. At the edge's own wavevector, the next band lies 0.02 eV lower. Among the states within 0.1 eV of the edge, that vertical distance falls to zero."], "on_the_method": {"known_error": "We have no test on bands as narrow as its electrons' and holes', whose masses depend strongly on the functional, and whose real carriers often hop as small polarons."}}, "run_times": {"this_property": ["r²SCAN single point with band energies, 8 runs (76 atoms, 8 k-points): from 14 s (bands at 5 k-points) to 4.3 min (bands at 160 k-points) on 16 vCPUs, summing to 14 min.", "BoltzTraP2, band interpolation and Boltzmann transport (76 atoms, 26 bands, 110 irreducible k-points): 6 s on 4 vCPUs (AMD EPYC).", "Together these used 3.8 vCPU-hours."]}}